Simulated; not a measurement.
{"series": "Monolayers with Be on the site of an anion", "what_changes": "the host", "about": "These values are gathered from the members' own records, and the series may have further members that aren't given here. A pair of members is compared in the methods that have both. The methods disagree on it if two put it in opposite orders, each by more than any stated margin, and it's otherwise too close to tell if one is within that margin. Signs are counted likewise. A percentage is null where the mean size is within the margin. Agreement between methods doesn't show that they're right.", "quantities": [{"quantity": "the neutral defect's formation energy, with every element from its own phase, in eV", "methods_and_checks": ["Plane-wave DFT, of single defects or pairs in free-standing monolayers, in cells of 72 to 252 sites at Γ, with no spin–orbit coupling. Each charge's lowest shape and spin was searched for, and charged cells are corrected to a lone defect. HSE06, r²SCAN+rVV10 and rev-vdW-DF2 are relaxed on their own lattices. The screened hybrid, whose exact exchange follows the sheet's screening, is a single point on HSE06's structure. X_Y is X on a site of Y, v a vacancy, ad an adatom and i an interstitial. The levels missed their lab check, by about 15% of the gap against 12 that were measured on substrates, and ordered those no better than chance. HSE06's type of doping was right in 24 of 26 cases. No formation energy was checked against a measurement."], "members": [{"member": "Be_S in MoS₂", "HSE06": 3.84, "r²SCAN+rVV10": 3.99, "rev-vdW-DF2": 4.03}, {"member": "Be_S in WS₂", "HSE06": 4.48, "r²SCAN+rVV10": 4.52, "rev-vdW-DF2": 4.41}, {"member": "Be_Se in WSe₂", "HSE06": 4.04, "r²SCAN+rVV10": 4.04, "rev-vdW-DF2": 3.87}, {"member": "Be_Se in MoSe₂", "HSE06": 3.72, "r²SCAN+rVV10": 3.81, "rev-vdW-DF2": 3.68}, {"member": "Be_Te in MoTe₂", "HSE06": 2.99, "r²SCAN+rVV10": 3.05, "rev-vdW-DF2": 2.96}, {"member": "Be_N in h-BN", "note": "At the charge 0 the same atoms were 0.9 eV lower as another defect, in HSE06, which isn't counted. The defect bends or strains the whole cell, so its energies depend on the cell's size, and a substrate would change them.", "HSE06": 9.75, "r²SCAN+rVV10": 9.73, "rev-vdW-DF2": 9.3}], "agreement": {"margin": 0.1, "all methods": {"on_each_member's_sign": {"agree": 6, "disagree": 0}, "on_each_pair's_order": {"agree": 14, "disagree": 1}}, "r²SCAN+rVV10 against HSE06": {"on_each_member's_sign": {"agree": 6, "disagree": 0}, "on_each_pair's_order": {"agree": 14, "disagree": 0, "too_close_to_tell": 1}, "mean_difference": 0.0533, "mean_absolute_difference_as_percent_of_the_mean_size": 1.2, "mean_absolute_difference_in_changes_between_members_as_percent_of_their_mean_size": 3.1}, "rev-vdW-DF2 against HSE06": {"on_each_member's_sign": {"agree": 6, "disagree": 0}, "on_each_pair's_order": {"agree": 14, "disagree": 1}, "mean_difference": -0.095, "mean_absolute_difference_as_percent_of_the_mean_size": 3.3, "mean_absolute_difference_in_changes_between_members_as_percent_of_their_mean_size": 10.1}}}, {"quantity": "the (+1/0) level, in eV above the middle of each method's own gap", "methods_and_checks": ["Plane-wave DFT, of single defects or pairs in free-standing monolayers, in cells of 72 to 252 sites at Γ, with no spin–orbit coupling. Each charge's lowest shape and spin was searched for, and charged cells are corrected to a lone defect. HSE06, r²SCAN+rVV10 and rev-vdW-DF2 are relaxed on their own lattices. The screened hybrid, whose exact exchange follows the sheet's screening, is a single point on HSE06's structure. X_Y is X on a site of Y, v a vacancy, ad an adatom and i an interstitial. The levels missed their lab check, by about 15% of the gap against 12 that were measured on substrates, and ordered those no better than chance. HSE06's type of doping was right in 24 of 26 cases. No formation energy was checked against a measurement."], "members": [{"member": "Be_S in MoS₂", "note": "HSE06's gap is 2.22 eV.", "HSE06": -0.35, "screened hybrid": -0.3, "r²SCAN+rVV10": -0.31, "rev-vdW-DF2": -0.24}, {"member": "Be_S in WS₂", "note": "HSE06's gap is 2.36 eV.", "HSE06": -0.49, "screened hybrid": -0.46, "r²SCAN+rVV10": -0.47, "rev-vdW-DF2": -0.49}, {"member": "Be_Se in WSe₂", "note": "HSE06's gap is 2.08 eV.", "HSE06": -0.74, "screened hybrid": -0.71, "r²SCAN+rVV10": -0.71, "rev-vdW-DF2": -0.71}, {"member": "Be_Se in MoSe₂", "note": "HSE06's gap is 1.98 eV.", "HSE06": -0.48, "screened hybrid": -0.43, "r²SCAN+rVV10": -0.43, "rev-vdW-DF2": -0.46}, {"member": "Be_Te in MoTe₂", "note": "HSE06's gap is 1.57 eV.", "HSE06": -0.7, "screened hybrid": -0.64, "r²SCAN+rVV10": -0.66, "rev-vdW-DF2": -0.62}, {"member": "Be_N in h-BN", "note": "HSE06's gap is 5.67 eV. At the charge 0 the same atoms were 0.9 eV lower as another defect, in HSE06, which isn't counted.", "HSE06": -1.33, "screened hybrid": -1.18, "r²SCAN+rVV10": -1.66, "rev-vdW-DF2": -1.38}], "agreement": {"margin": 0.1, "all methods": {"on_each_member's_sign": {"agree": 6, "disagree": 0}, "on_each_pair's_order": {"agree": 13, "disagree": 0, "too_close_to_tell": 2}}, "screened hybrid against HSE06": {"on_each_member's_sign": {"agree": 6, "disagree": 0}, "on_each_pair's_order": {"agree": 13, "disagree": 0, "too_close_to_tell": 2}, "mean_difference": 0.0617, "mean_absolute_difference_as_percent_of_the_mean_size": 9.0, "mean_absolute_difference_in_changes_between_members_as_percent_of_their_mean_size": 11.7}, "r²SCAN+rVV10 against HSE06": {"on_each_member's_sign": {"agree": 6, "disagree": 0}, "on_each_pair's_order": {"agree": 13, "disagree": 0, "too_close_to_tell": 2}, "mean_difference": -0.025, "mean_absolute_difference_as_percent_of_the_mean_size": 12.5, "mean_absolute_difference_in_changes_between_members_as_percent_of_their_mean_size": 33.4}, "rev-vdW-DF2 against HSE06": {"on_each_member's_sign": {"agree": 6, "disagree": 0}, "on_each_pair's_order": {"agree": 13, "disagree": 0, "too_close_to_tell": 2}, "mean_difference": 0.0317, "mean_absolute_difference_as_percent_of_the_mean_size": 7.1, "mean_absolute_difference_in_changes_between_members_as_percent_of_their_mean_size": 17.8}}}, {"quantity": "the (0/-1) level, in eV above the middle of each method's own gap", "methods_and_checks": ["Plane-wave DFT, of single defects or pairs in free-standing monolayers, in cells of 72 to 252 sites at Γ, with no spin–orbit coupling. Each charge's lowest shape and spin was searched for, and charged cells are corrected to a lone defect. HSE06, r²SCAN+rVV10 and rev-vdW-DF2 are relaxed on their own lattices. The screened hybrid, whose exact exchange follows the sheet's screening, is a single point on HSE06's structure. X_Y is X on a site of Y, v a vacancy, ad an adatom and i an interstitial. The levels missed their lab check, by about 15% of the gap against 12 that were measured on substrates, and ordered those no better than chance. HSE06's type of doping was right in 24 of 26 cases. No formation energy was checked against a measurement."], "members": [{"member": "Be_S in MoS₂", "note": "HSE06's gap is 2.22 eV.", "HSE06": 0.45, "screened hybrid": 0.48, "r²SCAN+rVV10": 0.43, "rev-vdW-DF2": 0.27}, {"member": "Be_S in WS₂", "note": "HSE06's gap is 2.36 eV.", "HSE06": 0.19, "screened hybrid": 0.23, "r²SCAN+rVV10": 0.22, "rev-vdW-DF2": 0.16}, {"member": "Be_Se in WSe₂", "note": "HSE06's gap is 2.08 eV.", "HSE06": 0.05, "screened hybrid": 0.09, "r²SCAN+rVV10": 0.09, "rev-vdW-DF2": 0.05}, {"member": "Be_Se in MoSe₂", "note": "HSE06's gap is 1.98 eV.", "HSE06": 0.1, "screened hybrid": 0.16, "r²SCAN+rVV10": 0.14, "rev-vdW-DF2": 0.09}, {"member": "Be_Te in MoTe₂", "note": "HSE06's gap is 1.57 eV.", "HSE06": -0.01, "screened hybrid": 0.06, "r²SCAN+rVV10": 0.04, "rev-vdW-DF2": 0.02}, {"member": "Be_N in h-BN", "note": "HSE06's gap is 5.67 eV. At the charge -1, r²SCAN+rVV10 has another shape or spin than HSE06, and rev-vdW-DF2 starts from that. At the charge 0 the same atoms were 0.9 eV lower as another defect, in HSE06, which isn't counted.", "HSE06": 1.47, "screened hybrid": 1.69, "r²SCAN+rVV10": 1.29, "rev-vdW-DF2": 1.26}], "agreement": {"margin": 0.1, "all methods": {"on_each_member's_sign": {"agree": 3, "disagree": 0, "too_close_to_tell": 3}, "on_each_pair's_order": {"agree": 11, "disagree": 0, "too_close_to_tell": 4}}, "screened hybrid against HSE06": {"on_each_member's_sign": {"agree": 3, "disagree": 0, "too_close_to_tell": 3}, "on_each_pair's_order": {"agree": 11, "disagree": 0, "too_close_to_tell": 4}, "mean_difference": 0.0767, "mean_absolute_difference_as_percent_of_the_mean_size": 20.3, "mean_absolute_difference_in_changes_between_members_as_percent_of_their_mean_size": 12.2}, "r²SCAN+rVV10 against HSE06": {"on_each_member's_sign": {"agree": 3, "disagree": 0, "too_close_to_tell": 3}, "on_each_pair's_order": {"agree": 11, "disagree": 0, "too_close_to_tell": 4}, "mean_difference": -0.00667, "mean_absolute_difference_as_percent_of_the_mean_size": 15.9, "mean_absolute_difference_in_changes_between_members_as_percent_of_their_mean_size": 15.4}, "rev-vdW-DF2 against HSE06": {"on_each_member's_sign": {"agree": 3, "disagree": 0, "too_close_to_tell": 3}, "on_each_pair's_order": {"agree": 11, "disagree": 0, "too_close_to_tell": 4}, "mean_difference": -0.0667, "mean_absolute_difference_as_percent_of_the_mean_size": 20.3, "mean_absolute_difference_in_changes_between_members_as_percent_of_their_mean_size": 20.3}}}]}